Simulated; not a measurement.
{"formula": "InMoO4", "space_group": "P-3m1", "property": "surface energy and band edges", "of": {"face": "(0 1 -1 2)", "termination": "2 O, with O at 0.49 Å beneath it as cut"}, "method": {"name": "r²SCAN+U (U = 2.7 eV on Mo) on a slab, with HSE06 for the band edges that are marked so", "program": "dft", "known_error": "In our tests on ten faces, ionisation energies were on average 0.4 eV off in HSE06 and 0.8 in r²SCAN, and up to 1.1 and 1.7 too low (MgO), and seven faces' affinities 0.3 and 0.4 eV off on average, and up to 0.9 and 1.2; the surface energy is untested. No slab in those tests had a U."}, "notes": ["The band edges are the crystal's own, and leave out the face's states in the gap.", "The cut parts a slightly buckled plane of atoms, and a face that ends in the whole plane can have very different values.", "With a U, the d or f electrons at a face may have several states, and no other was sought.", "The slab is bare and stoichiometric. A learned potential (PET-OMat) chose its cut and starting positions, from which r²SCAN+U relaxed it, with its middle held. A reconstruction may have been missed.", "The remaining notes are on the crystal's structure and ground state.", "In our tests on oxides, the gap in r²SCAN with a U missed measured ones by 0.5 eV on average, and was about as often too wide as too narrow."], "caution": "Some of these results are doubtful; see the notes after them.", "values": {"surface_energy_J_per_m2": 0.4, "ionisation_energy_eV": 6.9, "electron_affinity_eV": 3.49, "ionisation_energy_hse06_eV": 7.35, "electron_affinity_hse06_eV": 3.26, "gap_at_face_eV": 2.33, "filled_surface_states_above_valence_top_eV": 0.56, "empty_surface_states_below_conduction_bottom_eV": 0.52, "tensile_surface_stress_averaged_over_directions_N_per_m": -0.3, "outer_atoms_move_out_from_slab_middle_A": {"O": 0.02}}, "structure": {"cell": {"a": 5.861, "c": 7.31}, "sites": [["In", "1a", 0, 0, 0], ["In", "1b", 0, 0, 0.5], ["Mo", "2d", "1/3", "2/3", 0.2462], ["O", "2d", "1/3", "2/3", 1.0111], ["O", "6i", 0.1665, 0.8335, 0.3221]], "relaxed_in": "r²SCAN+U (U = 2.7 eV on Mo)", "starting_structure": "a calculated one from the Open Quantum Materials Database", "slab": {"atoms": 72, "thickness_A": 17.8, "surface_cell": {"a": 5.86, "b": 12.51, "gamma": 90.0}}}, "ground_state": {"method": "r²SCAN+U", "program": "dft", "energy_above_hull_meV_per_atom": 157, "magnetic_order": "none"}, "notes_on_the_results": {"notes": ["Relaxing moves O atoms by up to 1.4 Å, so the values are of a face that has rearranged, and may no longer end as it was cut.", "The cut breaks 8.2 In–O (2.13 to 2.90 Å) bonds per nm², besides 2.7 In–O (3.38 Å) contacts, for the two new faces together.", "The remaining notes are on the crystal's structure and ground state.", "Another structure of this formula, one from Alexandria in space group Cmmm, lies 149 meV per atom below the crystal."]}, "run_times": {"this_property": ["The learned potential PET-OMat, first guess at the structure, which DFT may not use (12 atoms): 10 s on 4 vCPUs (AMD EPYC).", "The learned potential PET-OMat, screening and relaxations of candidate slabs, 4 runs (at most 128 atoms): from 2.7 min (1 face) to 12 min (12 faces) on 16 vCPUs (AMD EPYC), summing to 22 min.", "r²SCAN+U relaxation in a fixed cell, 6 runs (6 k-points, cell with vacuum): from 27 s (48 atoms, 5 steps) to 1.7 min (72 atoms, 7 steps) on 16 vCPUs, summing to 6.5 min.", "r²SCAN+U single point, 8 runs (cell with vacuum): from 7 s (48 atoms, 6 k-points) to 77 s (96 atoms, 8 k-points) on 16 vCPUs, summing to 4.3 min.", "r²SCAN+U single point, 6 runs: from 8 s (12 atoms, 72 k-points) to 33 s (48 atoms, 3 k-points, cell with vacuum) on 4 vCPUs, summing to 93 s.", "r²SCAN+U single point with band energies, 3 runs (72 atoms, 8 k-points, bands at 18 k-points, cell with vacuum): 42 s to 1.8 min each on 16 vCPUs, summing to 3.7 min.", "r²SCAN+U single point with band energies (12 atoms, 36 k-points, bands at 1 k-point): 3 s on 4 vCPUs (Intel Xeon).", "HSE06 single point with band energies (12 atoms, 36 k-points, bands at 3 k-points): 20 s on 16 vCPUs (Intel Xeon).", "HSE06 single point, 3 runs (48 atoms, cell with vacuum): from 29 s (3 k-points) to 1.9 min (6 k-points) on 16 vCPUs, summing to 3.3 min.", "Together these used 11 vCPU-hours.", "These runs were for 4 cuts of its faces together."]}}